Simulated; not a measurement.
{"formula": "Ga3AlN4", "space_group": "Cm", "property": "point defect", "of": {"defect": "Si on Ga's site", "site": ["Ga", "2a", 0, 0, 0]}, "method": {"name": "r²SCAN supercell at one k-point, searched from several starting structures in PBEsol, corrected for its size, and set against HSE06's band edges", "program": "VASP 6.6.1, with our DFT code for the band edges and the permittivity, and pydefect 0.10.1 for the correction", "known_error": "Twenty donors' levels were 0.15 eV from measured ones on average, but the seven deeper than 0.1 eV were 0.4 off and the worst 1.4; formation energies were 0.5 eV off for Schottky and Frenkel pairs, nearly all in halides, and a like calculation of neutral oxygen vacancies was 0.8 eV off."}, "notes": ["A DX centre isn't ruled out, since the search has missed that deep state of charge −1 in other such donors. Only the nearest neighbours are listed, so longer bonds may be left out. HSE06 often makes so wide a gap too narrow, by a few tenths of an eV or, in the widest, by over 2 eV, so levels may lie further from one edge or both than is given, and one just inside the true gap may be missed. The edges' error also passes into the formation energies of charged states, and of those with a shallow or localised carrier.", "The remaining notes are on the crystal's structure and ground state.", "The gap in r²SCAN is typically 20 to 30% too narrow, by our tests."], "caution": "Some of these results are doubtful; see the notes after them.", "structure": {"cell": {"a": 11.647, "b": 3.164, "c": 5.477, "beta": 118.05}, "sites": [["Ga", "2a", 0, 0, 0], ["Ga", "2a", 0.2487, 0, 0.5817], ["Ga", "2a", 0.498, 0, 0.4964], ["Al", "2a", 0.7482, 0, 0.0808], ["N", "2a", 0.1908, 0, 0.1837], ["N", "2a", 0.4379, 0, 0.7712], ["N", "2a", 0.6879, 0, 0.6937], ["N", "2a", 0.9332, 0, 0.2651]], "relaxed_in": "r²SCAN", "starting_structure": "an ordered model of a disordered alloy, made by putting other elements into a structure from the Materials Project or the Crystallography Open Database and relaxing it with the learned potential PET-OMat"}, "values": {"host_band_gap_eV": 3.73, "stable_charges": [1, 0], "further_charges_may_be_stable": true, "transition_levels": [{"charges": "+1/0", "above_valence_band_eV": 3.69, "below_conduction_band_eV": 0.04, "kind": "shallow donor"}], "formation_energy_with_fermi_level_at_valence_band_top_eV": {"+1": -2.35, "0": 1.34}, "formation_energy_with_fermi_level_in_mid_gap_eV": -0.49, "growth_for_these_energies": {"favours_the_defect": "most", "chemical_potentials_from_elements_at_0_K_eV": {"Si": -1.25, "Ga": 0.0}, "in_equilibrium_with": ["elemental Ga", "solid AlN from the Materials Project", "solid Si₃N₄ from the Materials Project"]}}, "ground_state": {"method": "r²SCAN", "program": "our DFT code", "energy_above_hull_meV_per_atom": 4, "magnetic_order": "none"}, "notes_on_the_results": {"notes": ["Charges from +1 to −1 were calculated, in a supercell of 72 atoms whose images lie 9.5 Å apart. There, at one mean-value k-point, away from Γ, VASP relaxed ten defect structures with PBEsol, and then, with r²SCAN, the best at each charge that the defect held. A relaxation stops, often at its first step in the second functional, once it is predicted to gain under 4 meV more in the first or 8 meV in the second, and that gain is counted. One that runs out of steps may have up to 50 meV left. The size correction (after Kumagai and Oba) uses a static permittivity of 9.0 to 10.1 by axis. Of three sites it is on the one that is lowest at a charge of +1, by 0.00 and 0.12 eV in PBEsol. Its other charges were started only there, and on another site its levels may differ.", "Aligned by the mean electrostatic potential, HSE06's valence-band top lies 0.59 eV below r²SCAN's, and its conduction-band bottom 0.26 eV above r²SCAN's, whose gap is 2.89 eV with the supercell's settings. Unless it is said below, a deep level stays put while those edges move, so its depth changes by that edge's shift.", "The level (+1/0) is shallow: no deeper state of its electron was found by a search that began in PBEsol, and a hydrogen-like model with a calculated band mass of 0.22 free-electron masses binds it by roughly 0.035 eV.", "At a charge of +1, it has 4 N at 1.77 Å, where Ga had 4 N at 1.93 to 1.96 Å.", "These energies put the crystal 4 meV per atom above its competing phases of other formulas, which is within the functional's error, so it is taken as level with them, which narrows the chemical potentials' range or fixes them.", "N₂ is taken as no richer than at 1000 K and 1 bar, and all else is at 0 K. With the Fermi level less than 2.35 eV above the valence-band top its energy is below zero, so it would form until it had pushed the Fermi level back.", "Another form of this crystal is 1 meV per atom lower, so this one may be unstable to a distortion that this supercell can't hold."]}, "run_times": {"this_property": ["Our DFT code, r²SCAN single point (8 atoms, 120 k-points): 7 s on 4 vCPUs (AMD EPYC).", "Our DFT code, HSE06 single point (8 atoms, 135 k-points): 28 s on 16 vCPUs (AMD EPYC).", "Our DFT code, r²SCAN single point with band energies (8 atoms, 243 k-points, bands at 4 k-points): 7 s on 4 vCPUs (AMD EPYC).", "Our DFT code, r²SCAN DFPT Γ-point phonons, permittivity and Born charges with their ground state (8 atoms, 200 k-points, further k-points of its own for the field's response): 19 s on 16 vCPUs (AMD EPYC).", "pydefect, finite-size charge corrections, 9 runs: 2 to 3 s each on 4 vCPUs (Intel Xeon), summing to 21 s.", "Its runs, timed or not, include those on the perfect crystal, and any on an element, but not those behind its hull of competing phases."]}}